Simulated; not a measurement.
{"formula": "Ba2NCl", "space_group": "R-3m", "property": "phonon spectrum", "method": {"name": "harmonic phonons by finite displacements in r²SCAN+rVV10", "program": "The DFT code for the forces and phonopy 4.13 for the interpolation, with our own scripts for the force constants and sums", "known_error": "In our tests of r²SCAN on insulators without moments, the highest optical frequency at Γ, without any longitudinal shift, was typically 1.3% from the measured one (91 crystals) and the entropy at 298 K 1.2% (62), with nine in ten within about 6 and 4%, but one soft polar mode was 30% too low."}, "notes": ["The force constants are from frozen waves at 8 distinct wavevectors, on a superlattice that is at least 16 Å across.", "The LO–TO splitting is from Born charges and ε∞ found by perturbation theory with r²SCAN.", "The optical frequencies at Γ are without the shift of the longitudinal modes.", "The sums over the modes are given whether or not the crystal survives to each temperature, and leave out anharmonicity and thermal expansion.", "An instability between the calculated wavevectors could be missed, as could a weak one to a uniform strain.", "The Debye temperature is that of a Debye spectrum with the same mean frequency, and can lie far from the usual one, which rests on the sound waves.", "The dispersion's lines are in the reciprocal axes of the conventional cell, and run from Γ up to the wave that doubles the primitive cell. A point with * is interpolated, which is least sure for the lowest branches, and can make a real mode imaginary. At ζ = 0 the longitudinal modes have their shift for that direction.", "Wavevectors q are in the reciprocal axes of the conventional cell.", "The remaining notes are on the crystal's structure and ground state.", "The gap in r²SCAN+rVV10 is typically 20 to 30% too narrow, by our tests."], "values": {"has_imaginary_modes": false, "highest_frequency_cm-1": 421, "optical_frequencies_at_gamma_cm-1": [68, 68, 89, 89, 150, 153, 155, 155, 369], "highest_longitudinal_frequency_at_gamma_cm-1": 421, "frequencies_at_zone_boundary_cm-1": {"q = (0, 0, 3/2)": [32, 32, 62, 62, 71, 103, 103, 118, 147, 147, 212, 421], "q = (1/2, 0, 1/2)": [57, 78, 83, 90, 113, 115, 122, 140, 141, 152, 162, 365], "q = (0, 1/2, 1)": [62, 63, 67, 83, 105, 113, 127, 139, 143, 150, 169, 362]}, "dispersion_cm-1": {"(ζ, 0, 0)": {"ζ = 0": [0, 0, 0, 68, 68, 89, 117, 150, 153, 155, 365, 369], "ζ = 3/8*": [54, 64, 75, 96, 112, 113, 117, 135, 139, 160, 204, 366], "ζ = 3/4": [40, 42, 71, 74, 99, 102, 124, 127, 148, 151, 303, 342], "ζ = 9/8*": [38, 38, 56, 64, 79, 104, 114, 125, 145, 157, 280, 388], "ζ = 3/2": [62, 63, 67, 83, 105, 113, 127, 139, 143, 150, 169, 362]}, "(ζ, ζ, 0)": {"ζ = 0": [0, 0, 0, 68, 68, 89, 117, 150, 153, 155, 365, 369], "ζ = 1/6*": [47, 54, 75, 92, 94, 111, 117, 135, 135, 162, 287, 351], "ζ = 1/4": [65, 70, 86, 99, 106, 120, 122, 127, 135, 168, 245, 327], "ζ = 1/3*": [71, 76, 83, 110, 111, 118, 132, 134, 143, 152, 282, 282], "ζ = 1/2": [62, 63, 67, 83, 105, 113, 127, 139, 143, 150, 169, 362]}, "(0, 0, ζ)": {"ζ = 0": [0, 0, 0, 68, 68, 89, 89, 150, 155, 155, 204, 421], "ζ = 3/8*": [12, 12, 23, 67, 67, 91, 91, 146, 154, 154, 206, 421], "ζ = 3/4*": [23, 23, 44, 65, 65, 96, 96, 136, 152, 152, 209, 421], "ζ = 9/8*": [30, 30, 63, 63, 63, 101, 101, 124, 149, 149, 211, 421], "ζ = 3/2": [32, 32, 62, 62, 71, 103, 103, 118, 147, 147, 212, 421]}}, "density_of_states": {"bin_width_cm-1": 25, "percent_of_modes": [0, 5, 17, 12, 20, 19, 9, 1, 1, 2, 1, 1, 2, 3, 4, 0, 0]}, "mean_frequency_cm-1": 137, "mean_frequency_by_element_cm-1": {"Ba": 90, "N": 238, "Cl": 129}, "debye_temperature_of_the_mean_frequency_K": 262, "widest_gap_cm-1": 0, "zero_point_energy_meV_per_atom": 25.4, "vibrational_free_energy_meV_per_atom": {"50 K": 24, "100 K": 19, "200 K": -6, "298 K": -42, "600 K": -197, "1000 K": -461}, "vibrational_entropy_J_per_K_mol_atoms": {"50 K": 6.0, "100 K": 16.2, "200 K": 30.6, "298 K": 39.9, "600 K": 56.9, "1000 K": 69.5}, "isochoric_heat_capacity_J_per_K_mol_atoms": {"50 K": 10.8, "100 K": 18.3, "200 K": 22.6, "298 K": 23.8, "600 K": 24.6, "1000 K": 24.8}, "isochoric_specific_heat_at_298_K_J_per_g_K": 0.294, "mean_on_site_force_constant_N_per_m": {"Ba": 77, "N": 54, "Cl": 37}, "rms_displacement_along_one_axis_at_298_K_Å": {"Ba": 0.107, "N": 0.14, "Cl": 0.131}, "rms_displacement_along_one_axis_at_0_K_Å": {"Ba": 0.04, "N": 0.079, "Cl": 0.063}, "rms_displacement_by_axis_at_298_K_Å": {"Ba": {"c": 0.101, "perpendicular to c": 0.11}, "N": {"c": 0.147, "perpendicular to c": 0.136}, "Cl": {"c": 0.112, "perpendicular to c": 0.139}}}, "structure": {"cell": {"a": 4.075, "c": 22.747}, "sites": [["Ba", "6c", 0, 0, 0.2686], ["N", "3a", 0, 0, 0], ["Cl", "3b", 0, 0, 0.5]], "relaxed_in": "r²SCAN+rVV10", "starting_structure": "a calculated one from the Materials Project"}, "ground_state": {"method": "r²SCAN+rVV10", "program": "dft", "energy_above_hull_meV_per_atom": 0, "magnetic_order": "none"}, "notes_on_the_results": {"notes": ["The zone's boundary is listed only where a wave doubles the cell. The softest mode there has 99% of its kinetic energy on Ba, and moves the atoms mostly perpendicular to c. Ba moves furthest.", "The spectrum has no gap wider than 6 cm⁻¹."]}, "run_times": {"this_property": ["r²SCAN+rVV10 single point, 7 runs (4 atoms, 256 k-points): 10 to 23 s each on 4 vCPUs (AMD EPYC), summing to 2.1 min.", "r²SCAN+rVV10 single point, 27 runs: from 7 s (8 atoms, 128 k-points) to 20 s (16 atoms, 64 k-points) on 16 vCPUs, summing to 5.8 min.", "r²SCAN DFPT permittivity and Born charges with their ground state (4 atoms, 256 k-points, further k-points of its own for the field's response): 24 s on 4 vCPUs (AMD EPYC).", "phonopy, phonon spectrum and thermal properties from given force constants (4 atoms): 2 s on 4 vCPUs (Intel Xeon).", "phonopy, phonon density of states from given force constants (4 atoms): 2 s on 4 vCPUs (Intel Xeon).", "phonopy, phonon dispersion from given force constants (4 atoms): 2 s on 4 vCPUs (Intel Xeon).", "Together these used 1.7 vCPU-hours."]}}